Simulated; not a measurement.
{"material": "AuCu on diamond(110)", "family": "contacts to diamond", "design": {"semiconductor": "diamond", "face": "(110)", "contact": "AuCu", "termination": null}, "name": "AuCu on diamond(110)", "semiconductor": "diamond", "semiconductor_face": "(110)", "contact": "AuCu", "contact_structure": "relaxed from COD 9004223", "contact_space_group": "P4/mmm", "spin": "none, so any magnetic order is left out", "terminating_element": null, "segregated_element": null, "method": "Periodic cells of alternating semiconductor and contact, each with two interfaces and its own orientation of the contact, which takes the strain. The learned potential PET-MAD chose each cell's endings and arrangement. Our DFT code then relaxed all but the semiconductor's middle in r²SCAN (PAW, 480 eV). A barrier joins r²SCAN's Fermi level to the bulk's HSE06 band edges through the electrostatic potential in that middle, with spin–orbit coupling in the valence edge. It and the interface energy are means of the cell's two interfaces. The interface energy is against the bulk semiconductor and the strained contact, whose strain energy is the learned potential's, at the chemical potentials given, which are in the middle of any range that is left free, and against the pure element for any added atoms. That with no reservoir has each cell at the potentials that favour it least, of those that the two crystals allow. A relaxation has settled once its forces are under 0.12 eV/Å and the next step promises under 0.03 eV, or once they are under 0.35 eV/Å and two steps have gained under 0.03 eV.", "check_against_measurements": {"summary": "This method failed its comparison with measurements on such contacts. Against published hole barriers of 38 contacts on bare or terminated diamond, it was 0.62 eV off (root mean square), and 0.31 eV too high on average. The difference between two contacts or terminations was 0.66 eV off, which ties with the 0.67 eV of predicting none. Compounds and interface energies are unchecked. That comparison came before terminated faces were made to keep their order, and a rerun of most of those cases was no better. The calculated gap is 5.30 eV, against a measured 5.47 (as quoted by Baumann and Nemanich, Journal of Applied Physics 83, 2072, 1998). So these values are this method's, and aren't known to be a real contact's.", "properties": {}}, "notes": ["every interface is clean and at 0 K; the search lets the outer 3 to 4 Å of each crystal mix, which for a reactive metal can take up most or all of the contact, as that may be only 11 Å thick", "the search is short and can miss the lowest arrangement, and the barriers have no image lowering or band bending", "the k-mesh is shifted to leave out the zone's centre, so states at a band's very edge aren't sampled; a negative barrier means that the Fermi level lies in the band, and its size is rough", "VASP supplied the band edges' small steps from the k-mesh to the true extrema, and the spin–orbit shift"], "electron_barrier_eV": 3.99, "hole_barrier_eV": 1.31, "hse06_band_gap_eV": 5.3, "interface_energy_J_per_m2": 4.72, "interface_energy_with_no_reservoir_J_per_m2": 4.77, "values_are": "means over the cells", "cells_without_a_result": 0, "barrier_standard_error_eV": 0.08, "barrier_standard_error_is": "from the 0.14 eV by which such a contact's cells usually scatter", "chemical_potentials_against_the_elements_eV": {"C": 0.0, "Au": -0.06, "Cu": -0.06}, "cells": [{"contact_face": "(101)", "contact_strains_percent": [6.8, -3.7], "area_angstrom2": 26.9, "formula": "C78Au12Cu16", "electron_barrier_eV": 3.93, "hole_barrier_eV": 1.36, "interface_energy_J_per_m2": 4.71, "k_mesh": [6, 4, 1], "largest_force_eV_per_angstrom": 0.28, "relaxation_settled": true, "thickest_mixed_layer_angstrom": 0.0, "contact_atoms": 28, "contact_atoms_over_3.6_angstrom_from_the_semiconductors": 20, "structure_from_the_learned_potential": {"lattice_angstrom": [[2.518, 3.561, 0.0], [-5.035, 3.561, 0.0], [-1.686, -1.04, 31.501]], "species": ["Cu", "Cu", "Au", "Au", "Cu", "Cu", "Au", "Cu", "C", "C", "C", "C", "C", "C", "C", "C", "C", "C", "C", "C", "C", "C", "C", "C", "C", "C", "C", "C", "C", "C", "C", "C", "C", "C", "C", "C", "C", "C", "C", "C", "C", "C", "C", "C", "C", "C", "C", "C", "C", "C", "C", "C", "C", "C", "C", "C", "C", "C", "C", "C", "C", "C", "C", "C", "C", "C", "C", "C", "C", "C", "C", "C", "C", "C", "C", "C", "C", "C", "C", "C", "C", "C", "C", "C", "C", "C", "Au", "Cu", "Cu", "Cu", "Au", "Au", "Cu", "Cu", "Au", "Au", "Cu", "Cu", "Au", "Au", "Cu", "Cu", "Au", "Au", "Cu", "Cu"], "cartesian_positions_angstrom": [[-2.21, 3.134, -10.814], [0.321, 1.348, -10.787], [0.353, 4.0, -10.789], [-2.243, 5.836, -10.78], [-0.829, 2.443, -8.88], [-0.904, 4.864, -8.762], [-3.427, 4.01, -8.637], [1.429, 3.634, -8.371], [-1.238, 1.822, -6.938], [0.023, 2.617, -6.92], [1.29, 1.806, -6.884], [-1.243, 5.404, -6.883], [-2.522, 2.626, -6.871], [-2.507, 6.187, -6.846], [0.011, 3.575, -5.7], [-1.254, 4.436, -5.685], [-2.503, 3.578, -5.676], [1.267, 4.438, -5.676], [0.005, 0.019, -5.657], [-3.761, 4.433, -5.65], [-1.253, 5.339, -4.411], [-1.257, 1.78, -4.412], [-2.511, 2.668, -4.408], [0.007, 2.668, -4.41], [-2.515, 6.23, -4.395], [1.268, 1.78, -4.395], [-2.518, 3.561, -3.147], [-1.259, 4.451, -3.147], [-2.518, 7.121, -3.147], [-3.777, 4.451, -3.147], [0.0, 3.561, -3.147], [-1.259, 0.89, -3.147], [-1.259, 5.341, -1.888], [-2.518, 2.67, -1.888], [-3.777, 5.341, -1.888], [-2.518, 6.231, -1.888], [-1.259, 1.78, -1.888], [0.0, 2.67, -1.888], [-2.518, 3.561, -0.629], [-1.259, 4.451, -0.629], [-2.518, 7.121, -0.629], [-3.777, 4.451, -0.629], [0.0, 3.561, -0.629], [1.259, 4.451, -0.629], [-1.259, 5.341, 0.629], [-2.518, 2.67, 0.629], [-3.777, 5.341, 0.629], [-2.518, 6.231, 0.629], [-1.259, 1.78, 0.629], [0.0, 2.67, 0.629], [-2.518, 3.561, 1.888], [-1.259, 4.451, 1.888], [-2.518, 7.121, 1.888], [-3.777, 4.451, 1.888], [0.0, 3.561, 1.888], [1.259, 4.451, 1.888], [-1.259, 5.341, 3.147], [-2.518, 2.67, 3.147], [-3.777, 5.341, 3.147], [-2.518, 6.231, 3.147], [-1.259, 1.78, 3.147], [0.0, 2.67, 3.147], [0.007, 3.563, 4.397], [-1.257, 4.446, 4.4], [1.26, 4.455, 4.405], [-2.52, 3.561, 4.404], [-3.776, 4.451, 4.404], [2.518, 3.567, 4.408], [-2.515, 2.666, 5.658], [-1.258, 5.339, 5.656], [-0.001, 2.671, 5.656], [-1.254, 1.783, 5.66], [1.258, 1.784, 5.668], [-2.512, 6.23, 5.669], [0.004, 3.586, 6.913], [-1.258, 4.424, 6.905], [-2.521, 3.58, 6.922], [1.263, 4.437, 6.927], [-3.777, 4.434, 6.95], [0.006, 0.022, 6.95], [-2.522, 2.621, 8.114], [-1.234, 5.367, 8.113], [-0.021, 2.639, 8.121], [-1.256, 1.836, 8.121], [1.263, 1.858, 8.142], [-2.516, 6.16, 8.148], [-0.656, 4.032, 9.87], [-3.218, 3.334, 9.881], [-0.599, 1.148, 9.907], [-3.151, 5.812, 10.099], [-1.737, 2.456, 12.039], [-4.258, 4.25, 12.048], [0.774, 3.356, 12.037], [-1.733, 5.138, 12.032], [-0.37, 4.406, 14.209], [-2.887, 6.178, 14.206], [-2.886, 3.511, 14.204], [-0.371, 1.733, 14.214], [-1.531, 2.77, 16.381], [-4.039, 4.542, 16.373], [-1.526, 5.435, 16.378], [0.99, 3.657, 16.366], [-0.182, 4.662, 18.54], [-2.702, 6.449, 18.528], [-2.702, 3.778, 18.57], [-0.183, 1.994, 18.53]]}, "structure_relaxed_in_r2scan": {"lattice_angstrom": [[2.518, 3.561, 0.0], [-5.035, 3.561, 0.0], [-1.619, -0.797, 31.533]], "species": ["Cu", "Cu", "Au", "Au", "Cu", "Cu", "Au", "Cu", "C", "C", "C", "C", "C", "C", "C", "C", "C", "C", "C", "C", "C", "C", "C", "C", "C", "C", "C", "C", "C", "C", "C", "C", "C", "C", "C", "C", "C", "C", "C", "C", "C", "C", "C", "C", "C", "C", "C", "C", "C", "C", "C", "C", "C", "C", "C", "C", "C", "C", "C", "C", "C", "C", "C", "C", "C", "C", "C", "C", "C", "C", "C", "C", "C", "C", "C", "C", "C", "C", "C", "C", "C", "C", "C", "C", "C", "C", "Au", "Cu", "Cu", "Cu", "Au", "Au", "Cu", "Cu", "Au", "Au", "Cu", "Cu", "Au", "Au", "Cu", "Cu", "Au", "Au", "Cu", "Cu"], "cartesian_positions_angstrom": [[-2.123, 3.094, -10.809], [0.409, 1.322, -10.749], [0.443, 3.963, -10.778], [-2.16, 5.8, -10.718], [-0.758, 2.477, -8.838], [-0.652, 4.892, -8.693], [-3.227, 4.058, -8.628], [1.667, 3.57, -8.468], [-1.251, 1.826, -6.896], [0.006, 2.602, -6.884], [1.283, 1.809, -6.86], [-1.253, 5.402, -6.855], [-2.534, 2.627, -6.852], [-2.53, 6.198, -6.844], [-0.003, 3.567, -5.695], [-1.255, 4.441, -5.682], [-2.515, 3.585, -5.662], [1.256, 4.435, -5.682], [-0.004, 0.018, -5.66], [-3.774, 4.433, -5.656], [-1.261, 5.341, -4.405], [-1.261, 1.779, -4.412], [-2.517, 2.663, -4.405], [-0.002, 2.667, -4.412], [-2.52, 6.231, -4.4], [1.258, 1.782, -4.404], [-2.518, 3.561, -3.147], [-1.259, 4.451, -3.147], [-2.518, 7.121, -3.147], [-3.777, 4.451, -3.147], [0.0, 3.561, -3.147], [-1.259, 0.89, -3.147], [-1.259, 5.341, -1.888], [-2.518, 2.67, -1.888], [-3.777, 5.341, -1.888], [-2.518, 6.231, -1.888], [-1.259, 1.78, -1.888], [0.0, 2.67, -1.888], [-2.518, 3.561, -0.629], [-1.259, 4.451, -0.629], [-2.518, 7.121, -0.629], [-3.777, 4.451, -0.629], [0.0, 3.561, -0.629], [1.259, 4.451, -0.629], [-1.259, 5.341, 0.629], [-2.518, 2.67, 0.629], [-3.777, 5.341, 0.629], [-2.518, 6.231, 0.629], [-1.259, 1.78, 0.629], [0.0, 2.67, 0.629], [-2.518, 3.561, 1.888], [-1.259, 4.451, 1.888], [-2.518, 7.121, 1.888], [-3.777, 4.451, 1.888], [0.0, 3.561, 1.888], [1.259, 4.451, 1.888], [-1.259, 5.341, 3.147], [-2.518, 2.67, 3.147], [-3.777, 5.341, 3.147], [-2.518, 6.231, 3.147], [-1.259, 1.78, 3.147], [0.0, 2.67, 3.147], [-0.0, 3.561, 4.403], [-1.261, 4.446, 4.402], [1.26, 4.446, 4.401], [-2.521, 3.56, 4.404], [-3.774, 4.453, 4.412], [2.521, 3.564, 4.407], [-2.518, 2.672, 5.661], [-1.258, 5.345, 5.658], [-0.003, 2.669, 5.662], [-1.261, 1.78, 5.654], [1.257, 1.788, 5.672], [-2.515, 6.231, 5.668], [0.001, 3.583, 6.916], [-1.256, 4.429, 6.909], [-2.522, 3.578, 6.928], [1.263, 4.44, 6.929], [-3.781, 4.438, 6.947], [-0.001, 0.011, 6.95], [-2.528, 2.627, 8.107], [-1.236, 5.37, 8.109], [-0.019, 2.636, 8.11], [-1.252, 1.83, 8.109], [1.262, 1.842, 8.14], [-2.518, 6.162, 8.139], [-0.657, 4.033, 9.869], [-3.258, 3.358, 9.838], [-0.558, 1.14, 9.866], [-3.146, 5.816, 10.105], [-1.767, 2.434, 12.0], [-4.284, 4.226, 12.03], [0.732, 3.333, 12.021], [-1.749, 5.106, 12.027], [-0.366, 4.41, 14.208], [-2.892, 6.182, 14.2], [-2.889, 3.516, 14.209], [-0.373, 1.731, 14.212], [-1.488, 2.824, 16.397], [-4.002, 4.6, 16.398], [-1.487, 5.491, 16.385], [1.029, 3.711, 16.386], [-0.101, 4.777, 18.566], [-2.627, 6.548, 18.57], [-2.634, 3.882, 18.614], [-0.096, 2.095, 18.571]]}}, {"contact_face": "(001)", "contact_strains_percent": [6.8, 0.7], "area_angstrom2": 53.8, "formula": "C144Au24Cu30", "electron_barrier_eV": 3.97, "hole_barrier_eV": 1.33, "interface_energy_J_per_m2": 4.79, "k_mesh": [4, 4, 1], "largest_force_eV_per_angstrom": 0.285, "relaxation_settled": true, "thickest_mixed_layer_angstrom": 0.0, "contact_atoms": 54, "contact_atoms_over_3.6_angstrom_from_the_semiconductors": 33, "structure_from_the_learned_potential": {"lattice_angstrom": [[5.035, 3.561, 0.0], [-5.035, 7.121, 0.0], [4.606, -1.199, 30.16]], "species": ["Cu", "Cu", "Cu", "Cu", "Cu", "Cu", "Au", "Au", "Au", "Au", "Au", "Au", "Cu", "Cu", "Cu", "Cu", "Cu", "Cu", "C", "C", "C", "C", "C", "C", "C", "C", "C", "C", "C", "C", "C", "C", "C", "C", "C", "C", "C", "C", "C", "C", "C", "C", "C", "C", "C", "C", "C", "C", "C", "C", "C", "C", "C", "C", "C", "C", "C", "C", "C", "C", "C", "C", "C", "C", "C", "C", "C", "C", "C", "C", "C", "C", "C", "C", "C", "C", "C", "C", "C", "C", "C", "C", "C", "C", "C", "C", "C", "C", "C", "C", "C", "C", "C", "C", "C", "C", "C", "C", "C", "C", "C", "C", "C", "C", "C", "C", "C", "C", "C", "C", "C", "C", "C", "C", "C", "C", "C", "C", "C", "C", "C", "C", "C", "C", "C", "C", "C", "C", "C", "C", "C", "C", "C", "C", "C", "C", "C", "C", "C", "C", "C", "C", "C", "C", "C", "C", "C", "C", "C", "C", "C", "C", "C", "C", "C", "C", "C", "C", "C", "C", "C", "C", "Cu", "Cu", "Cu", "Cu", "Cu", "Cu", "Au", "Au", "Au", "Au", "Au", "Au", "Cu", "Cu", "Cu", "Cu", "Cu", "Cu", "Au", "Au", "Au", "Au", "Au", "Au", "Cu", "Cu", "Cu", "Cu", "Cu", "Cu", "Au", "Au", "Au", "Au", "Au", "Au"], "cartesian_positions_angstrom": [[-1.844, 4.009, -11.922], [-1.069, 8.172, -11.8], [2.343, 3.406, -11.792], [-3.611, 6.482, -11.82], [-0.095, 1.572, -11.817], [0.652, 5.774, -11.784], [1.062, 7.929, -10.274], [2.864, 5.601, -10.269], [-1.547, 5.977, -10.257], [0.243, 3.657, -10.219], [-0.694, 10.209, -10.099], [-3.035, 8.495, -10.072], [0.674, 5.813, -8.825], [-3.66, 6.448, -8.54], [-0.087, 1.545, -8.526], [2.329, 3.928, -8.422], [-1.002, 7.666, -8.421], [-1.898, 4.009, -8.409], [-0.037, 6.155, -6.95], [1.292, 5.397, -6.942], [2.508, 2.641, -6.941], [-1.248, 8.952, -6.938], [-1.31, 5.334, -6.905], [2.558, 6.228, -6.909], [-1.244, 1.832, -6.847], [1.246, 1.854, -6.837], [-2.543, 6.165, -6.837], [0.012, 9.735, -6.843], [0.001, 2.564, -6.771], [-3.793, 5.449, -6.777], [1.267, 4.446, -5.688], [-0.002, 3.619, -5.691], [1.252, 7.958, -5.696], [-0.017, 7.115, -5.702], [-3.773, 7.99, -5.676], [2.508, 3.557, -5.681], [0.003, 0.026, -5.673], [-1.256, 8.022, -5.683], [-2.511, 7.155, -5.669], [3.766, 4.409, -5.672], [-1.271, 4.445, -5.661], [-2.513, 3.559, -5.659], [1.257, 5.345, -4.413], [-0.004, 6.226, -4.421], [-3.78, 5.338, -4.406], [-0.003, 2.668, -4.409], [-1.265, 1.771, -4.406], [-2.516, 6.233, -4.403], [-0.003, 9.789, -4.403], [2.514, 2.669, -4.413], [-1.257, 8.901, -4.406], [2.517, 6.225, -4.398], [1.257, 1.784, -4.414], [-1.261, 5.341, -4.408], [-2.518, 7.121, -3.147], [1.259, 8.011, -3.147], [2.518, 3.561, -3.147], [-3.777, 8.011, -3.147], [0.0, 3.561, -3.147], [3.777, 4.451, -3.147], [0.0, 7.121, -3.147], [-1.259, 4.451, -3.147], [0.0, 0.0, -3.147], [-1.259, 8.011, -3.147], [-2.518, 3.561, -3.147], [1.259, 4.451, -3.147], [-1.259, 8.902, -1.888], [-2.518, 6.231, -1.888], [3.777, 5.341, -1.888], [2.518, 2.67, -1.888], [1.259, 5.341, -1.888], [0.0, 2.67, -1.888], [-3.777, 5.341, -1.888], [0.0, 6.231, -1.888], [1.259, 1.78, -1.888], [0.0, 9.792, -1.888], [-1.259, 5.341, -1.888], [2.518, 6.231, -1.888], [0.0, 0.0, -0.629], [-1.259, 8.011, -0.629], [0.0, 3.561, -0.629], [3.777, 4.451, -0.629], [-2.518, 3.561, -0.629], [1.259, 4.451, -0.629], [-2.518, 7.121, -0.629], [1.259, 8.011, -0.629], [2.518, 3.561, -0.629], [1.259, 0.89, -0.629], [0.0, 7.121, -0.629], [-1.259, 4.451, -0.629], [1.259, 1.78, 0.629], [0.0, 9.792, 0.629], [1.259, 5.341, 0.629], [0.0, 2.67, 0.629], [-1.259, 5.341, 0.629], [2.518, 6.231, 0.629], [-1.259, 8.902, 0.629], [-2.518, 6.231, 0.629], [-1.259, 1.78, 0.629], [2.518, 2.67, 0.629], [-3.777, 5.341, 0.629], [0.0, 6.231, 0.629], [2.518, 3.561, 1.888], [1.259, 0.89, 1.888], [-2.518, 3.561, 1.888], [1.259, 4.451, 1.888], [0.0, 7.121, 1.888], [-1.259, 4.451, 1.888], [0.0, 0.0, 1.888], [-1.259, 8.011, 1.888], [0.0, 3.561, 1.888], [3.777, 4.451, 1.888], [-2.518, 7.121, 1.888], [1.259, 8.011, 1.888], [-1.259, 1.78, 3.147], [2.518, 2.67, 3.147], [-1.259, 5.341, 3.147], [2.518, 6.231, 3.147], [-3.777, 5.341, 3.147], [0.0, 6.231, 3.147], [1.259, 1.78, 3.147], [0.0, 9.792, 3.147], [1.259, 5.341, 3.147], [0.0, 2.67, 3.147], [-1.259, 8.902, 3.147], [-2.518, 6.231, 3.147], [0.002, 3.565, 4.406], [1.259, 8.01, 4.403], [2.521, 3.561, 4.411], [3.777, 4.446, 4.407], [-1.258, 4.449, 4.405], [-2.517, 7.125, 4.404], [-0.003, -0.003, 4.406], [-3.777, 8.011, 4.403], [-2.521, 3.56, 4.405], [1.26, 4.45, 4.41], [-1.255, 8.006, 4.413], [0.005, 7.12, 4.416], [-3.767, 5.346, 5.664], [-2.523, 6.228, 5.663], [1.274, 1.811, 5.669], [2.51, 6.203, 5.666], [0.008, 2.645, 5.678], [-1.262, 1.804, 5.681], [2.527, 2.669, 5.677], [1.256, 5.344, 5.68], [-1.256, 5.394, 5.688], [-1.265, 8.899, 5.696], [0.0, 9.736, 5.689], [0.01, 6.235, 5.701], [-1.253, 4.344, 6.767], [0.001, 0.101, 6.771], [3.795, 4.377, 6.836], [-0.008, 3.636, 6.838], [-3.79, 7.95, 6.84], [-2.498, 3.619, 6.841], [-2.558, 7.118, 6.91], [1.304, 8.014, 6.911], [2.533, 3.593, 6.932], [1.26, 4.41, 6.934], [0.037, 7.186, 6.949], [-1.288, 7.947, 6.95], [-3.141, 5.785, 8.41], [2.769, 2.313, 8.42], [1.056, 5.688, 8.424], [-1.346, 3.328, 8.529], [0.114, 1.101, 8.538], [-0.603, 7.567, 8.832], [0.733, 3.141, 10.086], [3.075, 4.856, 10.092], [-1.02, 5.424, 10.252], [-2.816, 7.748, 10.261], [1.596, 7.372, 10.27], [-0.204, 9.696, 10.262], [-0.616, 7.561, 11.79], [0.15, 1.114, 11.82], [-1.372, 3.321, 11.823], [1.095, 5.176, 11.803], [2.714, 2.821, 11.801], [-3.133, 5.784, 11.928], [1.485, 7.237, 13.441], [3.146, 4.868, 13.495], [-0.226, 9.645, 13.456], [-1.002, 5.478, 13.441], [0.672, 3.12, 13.49], [-2.712, 7.888, 13.448], [1.056, 5.19, 15.114], [2.742, 2.8, 15.141], [-0.62, 7.556, 15.066], [-1.442, 3.401, 15.056], [0.233, 1.036, 15.096], [-3.13, 5.792, 15.023], [1.503, 7.286, 16.662], [3.166, 4.913, 16.72], [-0.16, 9.63, 16.698], [-1.06, 5.474, 16.684], [0.618, 3.112, 16.735], [-2.708, 7.825, 16.722]]}, "structure_relaxed_in_r2scan": {"lattice_angstrom": [[5.035, 3.561, 0.0], [-5.035, 7.121, 0.0], [4.599, -1.22, 30.357]], "species": ["Cu", "Cu", "Cu", "Cu", "Cu", "Cu", "Au", "Au", "Au", "Au", "Au", "Au", "Cu", "Cu", "Cu", "Cu", "Cu", "Cu", "C", "C", "C", "C", "C", "C", "C", "C", "C", "C", "C", "C", "C", "C", "C", "C", "C", "C", "C", "C", "C", "C", "C", "C", "C", "C", "C", "C", "C", "C", "C", "C", "C", "C", "C", "C", "C", "C", "C", "C", "C", "C", "C", "C", "C", "C", "C", "C", "C", "C", "C", "C", "C", "C", "C", "C", "C", "C", "C", "C", "C", "C", "C", "C", "C", "C", "C", "C", "C", "C", "C", "C", "C", "C", "C", "C", "C", "C", "C", "C", "C", "C", "C", "C", "C", "C", "C", "C", "C", "C", "C", "C", "C", "C", "C", "C", "C", "C", "C", "C", "C", "C", "C", "C", "C", "C", "C", "C", "C", "C", "C", "C", "C", "C", "C", "C", "C", "C", "C", "C", "C", "C", "C", "C", "C", "C", "C", "C", "C", "C", "C", "C", "C", "C", "C", "C", "C", "C", "C", "C", "C", "C", "C", "C", "Cu", "Cu", "Cu", "Cu", "Cu", "Cu", "Au", "Au", "Au", "Au", "Au", "Au", "Cu", "Cu", "Cu", "Cu", "Cu", "Cu", "Au", "Au", "Au", "Au", "Au", "Au", "Cu", "Cu", "Cu", "Cu", "Cu", "Cu", "Au", "Au", "Au", "Au", "Au", "Au"], "cartesian_positions_angstrom": [[-1.843, 4.019, -11.95], [-1.058, 8.189, -11.845], [2.312, 3.396, -11.829], [-3.608, 6.477, -11.864], [-0.1, 1.596, -11.852], [0.642, 5.775, -11.79], [1.059, 7.946, -10.262], [2.853, 5.591, -10.29], [-1.546, 5.997, -10.281], [0.232, 3.651, -10.19], [-0.707, 10.223, -10.146], [-3.034, 8.488, -10.11], [0.68, 5.827, -8.832], [-3.685, 6.514, -8.521], [-0.078, 1.479, -8.513], [2.363, 3.931, -8.415], [-1.07, 7.647, -8.411], [-1.915, 4.012, -8.395], [-0.044, 6.155, -6.925], [1.284, 5.414, -6.918], [2.507, 2.634, -6.908], [-1.26, 8.938, -6.906], [-1.308, 5.334, -6.881], [2.55, 6.234, -6.88], [-1.259, 1.83, -6.828], [1.236, 1.851, -6.834], [-2.534, 6.176, -6.824], [0.01, 9.72, -6.833], [-0.012, 2.576, -6.775], [-3.78, 5.432, -6.775], [1.261, 4.452, -5.697], [-0.007, 3.614, -5.687], [1.254, 7.951, -5.693], [-0.019, 7.115, -5.702], [-3.781, 7.992, -5.675], [2.507, 3.558, -5.671], [-0.006, 0.023, -5.677], [-1.266, 8.012, -5.669], [-2.519, 7.15, -5.665], [3.76, 4.42, -5.663], [-1.273, 4.446, -5.651], [-2.513, 3.56, -5.649], [1.253, 5.343, -4.414], [-0.007, 6.23, -4.417], [-3.786, 5.339, -4.411], [0.006, 2.666, -4.406], [-1.26, 1.783, -4.402], [-2.523, 6.228, -4.402], [-0.006, 9.788, -4.405], [2.515, 2.67, -4.405], [-1.262, 8.902, -4.403], [2.512, 6.223, -4.396], [1.262, 1.783, -4.406], [-1.262, 5.344, -4.4], [-2.518, 7.121, -3.147], [1.259, 8.011, -3.147], [2.518, 3.561, -3.147], [-3.777, 8.011, -3.147], [0.0, 3.561, -3.147], [3.777, 4.451, -3.147], [0.0, 7.121, -3.147], [-1.259, 4.451, -3.147], [0.0, 0.0, -3.147], [-1.259, 8.011, -3.147], [-2.518, 3.561, -3.147], [1.259, 4.451, -3.147], [-1.259, 8.902, -1.888], [-2.518, 6.231, -1.888], [3.777, 5.341, -1.888], [2.518, 2.67, -1.888], [1.259, 5.341, -1.888], [0.0, 2.67, -1.888], [-3.777, 5.341, -1.888], [0.0, 6.231, -1.888], [1.259, 1.78, -1.888], [0.0, 9.792, -1.888], [-1.259, 5.341, -1.888], [2.518, 6.231, -1.888], [0.0, 0.0, -0.629], [-1.259, 8.011, -0.629], [0.0, 3.561, -0.629], [3.777, 4.451, -0.629], [-2.518, 3.561, -0.629], [1.259, 4.451, -0.629], [-2.518, 7.121, -0.629], [1.259, 8.011, -0.629], [2.518, 3.561, -0.629], [1.259, 0.89, -0.629], [0.0, 7.121, -0.629], [-1.259, 4.451, -0.629], [1.259, 1.78, 0.629], [0.0, 9.792, 0.629], [1.259, 5.341, 0.629], [0.0, 2.67, 0.629], [-1.259, 5.341, 0.629], [2.518, 6.231, 0.629], [-1.259, 8.902, 0.629], [-2.518, 6.231, 0.629], [-1.259, 1.78, 0.629], [2.518, 2.67, 0.629], [-3.777, 5.341, 0.629], [0.0, 6.231, 0.629], [2.518, 3.561, 1.888], [1.259, 0.89, 1.888], [-2.518, 3.561, 1.888], [1.259, 4.451, 1.888], [0.0, 7.121, 1.888], [-1.259, 4.451, 1.888], [0.0, 0.0, 1.888], [-1.259, 8.011, 1.888], [0.0, 3.561, 1.888], [3.777, 4.451, 1.888], [-2.518, 7.121, 1.888], [1.259, 8.011, 1.888], [-1.259, 1.78, 3.147], [2.518, 2.67, 3.147], [-1.259, 5.341, 3.147], [2.518, 6.231, 3.147], [-3.777, 5.341, 3.147], [0.0, 6.231, 3.147], [1.259, 1.78, 3.147], [0.0, 9.792, 3.147], [1.259, 5.341, 3.147], [0.0, 2.67, 3.147], [-1.259, 8.902, 3.147], [-2.518, 6.231, 3.147], [-0.001, 3.566, 4.405], [1.26, 8.004, 4.396], [2.519, 3.562, 4.403], [3.775, 4.447, 4.406], [-1.257, 4.455, 4.413], [-2.519, 7.129, 4.394], [-0.002, 0.001, 4.41], [-3.777, 8.013, 4.405], [-2.515, 3.56, 4.404], [1.258, 4.448, 4.402], [-1.26, 8.009, 4.413], [0.0, 7.124, 4.414], [-3.764, 5.343, 5.648], [-2.525, 6.232, 5.647], [1.269, 1.812, 5.667], [2.514, 6.2, 5.666], [0.003, 2.652, 5.678], [-1.256, 1.8, 5.676], [2.523, 2.671, 5.669], [1.261, 5.339, 5.668], [-1.256, 5.403, 5.694], [-1.266, 8.897, 5.696], [0.003, 9.735, 5.691], [0.016, 6.238, 5.7], [-1.259, 4.36, 6.776], [0.006, 0.095, 6.775], [3.794, 4.38, 6.833], [-0.014, 3.634, 6.836], [-3.782, 7.959, 6.828], [-2.506, 3.615, 6.824], [-2.555, 7.119, 6.878], [1.3, 8.016, 6.879], [2.523, 3.598, 6.906], [1.256, 4.416, 6.907], [0.036, 7.197, 6.923], [-1.29, 7.941, 6.922], [-3.133, 5.781, 8.394], [2.705, 2.31, 8.417], [1.094, 5.71, 8.412], [-1.343, 3.266, 8.518], [0.086, 1.179, 8.517], [-0.636, 7.552, 8.834], [0.73, 3.134, 10.124], [3.054, 4.867, 10.125], [-1.039, 5.41, 10.235], [-2.829, 7.762, 10.281], [1.571, 7.356, 10.289], [-0.209, 9.708, 10.218], [-0.624, 7.565, 11.789], [0.134, 1.097, 11.851], [-1.392, 3.332, 11.86], [1.063, 5.162, 11.84], [2.73, 2.832, 11.828], [-3.152, 5.777, 11.95], [1.453, 7.233, 13.512], [3.125, 4.868, 13.555], [-0.236, 9.631, 13.524], [-1.02, 5.484, 13.504], [0.665, 3.113, 13.548], [-2.707, 7.882, 13.501], [1.041, 5.179, 15.214], [2.727, 2.787, 15.231], [-0.639, 7.549, 15.183], [-1.451, 3.396, 15.146], [0.225, 1.03, 15.169], [-3.139, 5.792, 15.12], [1.496, 7.272, 16.79], [3.171, 4.902, 16.84], [-0.176, 9.629, 16.819], [-1.078, 5.467, 16.815], [0.609, 3.092, 16.863], [-2.742, 7.816, 16.857]]}}, {"contact_face": "(001)", "contact_strains_percent": [6.8, 0.7], "area_angstrom2": 53.8, "formula": "C144Au24Cu30", "electron_barrier_eV": 4.07, "hole_barrier_eV": 1.23, "interface_energy_J_per_m2": 4.65, "k_mesh": [6, 2, 1], "largest_force_eV_per_angstrom": 0.248, "relaxation_settled": true, "thickest_mixed_layer_angstrom": 0.0, "contact_atoms": 54, "contact_atoms_over_3.6_angstrom_from_the_semiconductors": 34, "structure_from_the_learned_potential": {"lattice_angstrom": [[2.518, 3.561, 0.0], [-10.071, 7.121, 0.0], [6.238, -1.841, 30.053]], "species": ["Cu", "Cu", "Cu", "Cu", "Cu", "Cu", "Au", "Au", "Au", "Au", "Au", "Au", "Cu", "Cu", "Cu", "Cu", "Cu", "Cu", "C", "C", "C", "C", "C", "C", "C", "C", "C", "C", "C", "C", "C", "C", "C", "C", "C", "C", "C", "C", "C", "C", "C", "C", "C", "C", "C", "C", "C", "C", "C", "C", "C", "C", "C", "C", "C", "C", "C", "C", "C", "C", "C", "C", "C", "C", "C", "C", "C", "C", "C", "C", "C", "C", "C", "C", "C", "C", "C", "C", "C", "C", "C", "C", "C", "C", "C", "C", "C", "C", "C", "C", "C", "C", "C", "C", "C", "C", "C", "C", "C", "C", "C", "C", "C", "C", "C", "C", "C", "C", "C", "C", "C", "C", "C", "C", "C", "C", "C", "C", "C", "C", "C", "C", "C", "C", "C", "C", "C", "C", "C", "C", "C", "C", "C", "C", "C", "C", "C", "C", "C", "C", "C", "C", "C", "C", "C", "C", "C", "C", "C", "C", "C", "C", "C", "C", "C", "C", "C", "C", "C", "C", "C", "C", "Cu", "Cu", "Cu", "Cu", "Cu", "Cu", "Au", "Au", "Au", "Au", "Au", "Au", "Cu", "Cu", "Cu", "Cu", "Cu", "Cu", "Au", "Au", "Au", "Au", "Au", "Au", "Cu", "Cu", "Cu", "Cu", "Cu", "Cu", "Au", "Au", "Au", "Au", "Au", "Au"], "cartesian_positions_angstrom": [[-7.69, 8.36, -11.774], [-3.558, 3.276, -11.761], [-7.189, 5.377, -11.767], [-4.061, 6.247, -11.761], [-0.479, 0.746, -11.735], [-0.702, 3.786, -11.731], [-5.252, 4.464, -10.198], [-6.003, 7.167, -10.201], [-8.957, 6.548, -10.181], [-2.293, 5.089, -10.156], [0.819, 2.469, -10.027], [-1.989, 2.056, -10.022], [-7.298, 5.226, -8.628], [-3.971, 6.426, -8.609], [-0.767, 3.9, -8.361], [-0.366, 0.607, -8.349], [-3.639, 3.659, -8.327], [-7.638, 7.934, -8.325], [-7.57, 9.821, -6.918], [-2.488, 6.139, -6.914], [-1.226, 5.321, -6.91], [-6.306, 9.004, -6.906], [-7.551, 6.244, -6.906], [-3.76, 5.343, -6.911], [-0.017, 2.647, -6.891], [1.264, 1.862, -6.888], [-1.236, 1.82, -6.882], [-6.3, 5.439, -6.883], [-2.516, 2.595, -6.89], [-5.011, 6.151, -6.889], [-3.778, 7.993, -5.707], [-5.031, 7.138, -5.702], [-6.292, 8.022, -5.696], [-2.514, 7.114, -5.7], [-7.555, 7.17, -5.67], [-8.816, 8.025, -5.66], [-3.766, 4.409, -5.677], [-2.509, 3.552, -5.665], [0.007, 3.571, -5.644], [-0.0, 0.034, -5.652], [-1.252, 4.42, -5.649], [1.261, 4.442, -5.649], [-6.292, 5.339, -4.418], [-6.291, 8.908, -4.414], [-5.038, 6.23, -4.416], [-7.551, 6.234, -4.416], [-3.775, 5.339, -4.416], [-2.52, 6.231, -4.417], [1.265, 1.794, -4.399], [-1.261, 5.34, -4.401], [-7.544, 9.801, -4.405], [-1.258, 1.785, -4.397], [-2.516, 2.666, -4.403], [0.004, 2.67, -4.393], [-7.553, 7.121, -3.147], [-6.294, 8.011, -3.147], [-2.518, 7.121, -3.147], [-3.777, 4.451, -3.147], [-5.036, 7.121, -3.147], [-3.777, 8.011, -3.147], [-2.518, 3.561, -3.147], [-1.259, 4.451, -3.147], [-7.553, 10.682, -3.147], [-8.812, 8.011, -3.147], [0.0, 3.561, -3.147], [-1.259, 0.89, -3.147], [-6.294, 8.902, -1.888], [-7.553, 6.231, -1.888], [-3.777, 5.341, -1.888], [-2.518, 6.231, -1.888], [-6.294, 5.341, -1.888], [-5.036, 6.231, -1.888], [-1.259, 5.341, -1.888], [-2.518, 2.67, -1.888], [-8.812, 8.902, -1.888], [-7.553, 9.792, -1.888], [-1.259, 1.78, -1.888], [0.0, 2.67, -1.888], [-7.553, 7.121, -0.629], [-6.294, 8.011, -0.629], [-2.518, 7.121, -0.629], [-3.777, 4.451, -0.629], [-5.036, 7.121, -0.629], [-3.777, 8.011, -0.629], [-2.518, 3.561, -0.629], [-1.259, 4.451, -0.629], [-7.553, 10.682, -0.629], [-8.812, 8.011, -0.629], [0.0, 3.561, -0.629], [1.259, 4.451, -0.629], [-6.294, 8.902, 0.629], [-7.553, 6.231, 0.629], [-3.777, 5.341, 0.629], [-2.518, 6.231, 0.629], [-6.294, 5.341, 0.629], [-5.036, 6.231, 0.629], [-1.259, 5.341, 0.629], [-2.518, 2.67, 0.629], [-8.812, 8.902, 0.629], [-7.553, 9.792, 0.629], [-1.259, 1.78, 0.629], [0.0, 2.67, 0.629], [-7.553, 7.121, 1.888], [-6.294, 8.011, 1.888], [-2.518, 7.121, 1.888], [-3.777, 4.451, 1.888], [-5.036, 7.121, 1.888], [-3.777, 8.011, 1.888], [-2.518, 3.561, 1.888], [-1.259, 4.451, 1.888], [-7.553, 10.682, 1.888], [-8.812, 8.011, 1.888], [0.0, 3.561, 1.888], [1.259, 4.451, 1.888], [-6.294, 8.902, 3.147], [-7.553, 6.231, 3.147], [-3.777, 5.341, 3.147], [-2.518, 6.231, 3.147], [-6.294, 5.341, 3.147], [-5.036, 6.231, 3.147], [-1.259, 5.341, 3.147], [-2.518, 2.67, 3.147], [-8.812, 8.902, 3.147], [-7.553, 9.792, 3.147], [-1.259, 1.78, 3.147], [0.0, 2.67, 3.147], [-6.295, 8.002, 4.401], [-5.037, 7.124, 4.397], [-6.295, 4.45, 4.395], [-5.039, 3.567, 4.397], [-3.777, 4.449, 4.402], [-7.555, 7.115, 4.404], [-8.816, 8.002, 4.411], [0.002, 3.557, 4.419], [-10.074, 7.117, 4.412], [-2.514, 3.568, 4.416], [-1.254, 4.451, 4.412], [1.258, 4.451, 4.418], [-3.779, 5.372, 5.643], [-6.293, 5.352, 5.647], [-7.554, 6.194, 5.65], [-5.037, 6.215, 5.644], [-6.294, 8.89, 5.665], [-1.265, 5.387, 5.67], [-2.526, 6.24, 5.661], [-7.552, 9.751, 5.674], [-8.81, 8.889, 5.695], [-0.001, 2.648, 5.702], [-2.522, 2.682, 5.696], [-1.261, 1.8, 5.704], [1.27, 4.362, 6.885], [-0.015, 3.645, 6.883], [-3.799, 7.972, 6.882], [-5.019, 7.148, 6.883], [-6.301, 7.928, 6.887], [-5.032, 3.637, 6.883], [-1.266, 4.455, 6.906], [0.006, 0.001, 6.908], [-2.539, 3.657, 6.904], [-8.788, 7.911, 6.905], [-7.531, 7.09, 6.913], [-3.803, 4.472, 6.906], [-1.389, 6.126, 8.323], [-7.454, 8.982, 8.326], [-7.131, 5.637, 8.352], [-4.224, 5.9, 8.354], [-1.05, 3.364, 8.603], [-0.248, 1.005, 8.638], [-5.53, 4.186, 10.026], [-5.816, 7.34, 10.03], [-2.718, 4.702, 10.162], [-8.632, 6.813, 10.173], [-2.288, 1.769, 10.2], [0.984, 2.627, 10.204], [-4.303, 6.017, 11.736], [-7.043, 5.501, 11.739], [-0.343, 0.852, 11.762], [-0.955, 3.542, 11.764], [-7.389, 8.563, 11.77], [-3.973, 2.958, 11.77], [-8.719, 6.784, 13.385], [-5.838, 7.299, 13.417], [-2.2, 1.813, 13.389], [0.904, 2.58, 13.387], [-5.513, 4.223, 13.423], [-2.639, 4.734, 13.392], [-7.472, 8.58, 15.023], [-7.118, 5.535, 15.025], [-0.92, 3.568, 15.031], [-0.373, 0.819, 15.026], [-4.24, 5.992, 15.029], [-3.891, 2.936, 15.032], [-8.72, 6.781, 16.667], [-5.843, 7.303, 16.633], [-2.197, 1.808, 16.666], [0.909, 2.574, 16.668], [-5.518, 4.228, 16.636], [-2.642, 4.734, 16.669]]}, "structure_relaxed_in_r2scan": {"lattice_angstrom": [[2.518, 3.561, 0.0], [-10.071, 7.121, 0.0], [6.237, -1.829, 30.03]], "species": ["Cu", "Cu", "Cu", "Cu", "Cu", "Cu", "Au", "Au", "Au", "Au", "Au", "Au", "Cu", "Cu", "Cu", "Cu", "Cu", "Cu", "C", "C", "C", "C", "C", "C", "C", "C", "C", "C", "C", "C", "C", "C", "C", "C", "C", "C", "C", "C", "C", "C", "C", "C", "C", "C", "C", "C", "C", "C", "C", "C", "C", "C", "C", "C", "C", "C", "C", "C", "C", "C", "C", "C", "C", "C", "C", "C", "C", "C", "C", "C", "C", "C", "C", "C", "C", "C", "C", "C", "C", "C", "C", "C", "C", "C", "C", "C", "C", "C", "C", "C", "C", "C", "C", "C", "C", "C", "C", "C", "C", "C", "C", "C", "C", "C", "C", "C", "C", "C", "C", "C", "C", "C", "C", "C", "C", "C", "C", "C", "C", "C", "C", "C", "C", "C", "C", "C", "C", "C", "C", "C", "C", "C", "C", "C", "C", "C", "C", "C", "C", "C", "C", "C", "C", "C", "C", "C", "C", "C", "C", "C", "C", "C", "C", "C", "C", "C", "C", "C", "C", "C", "C", "C", "Cu", "Cu", "Cu", "Cu", "Cu", "Cu", "Au", "Au", "Au", "Au", "Au", "Au", "Cu", "Cu", "Cu", "Cu", "Cu", "Cu", "Au", "Au", "Au", "Au", "Au", "Au", "Cu", "Cu", "Cu", "Cu", "Cu", "Cu", "Au", "Au", "Au", "Au", "Au", "Au"], "cartesian_positions_angstrom": [[-7.736, 8.299, -11.764], [-3.507, 3.324, -11.757], [-7.193, 5.339, -11.757], [-4.05, 6.274, -11.755], [-0.499, 0.709, -11.724], [-0.678, 3.803, -11.719], [-5.221, 4.475, -10.218], [-6.024, 7.141, -10.221], [-8.976, 6.488, -10.192], [-2.274, 5.132, -10.172], [0.807, 2.439, -10.033], [-1.984, 2.062, -10.028], [-7.287, 5.184, -8.637], [-3.965, 6.451, -8.61], [-0.778, 3.898, -8.37], [-0.381, 0.584, -8.362], [-3.602, 3.654, -8.355], [-7.662, 7.934, -8.355], [-7.565, 9.81, -6.881], [-2.486, 6.135, -6.886], [-1.23, 5.321, -6.882], [-6.312, 8.997, -6.886], [-7.554, 6.218, -6.88], [-3.756, 5.344, -6.878], [-0.011, 2.645, -6.876], [1.267, 1.862, -6.884], [-1.232, 1.809, -6.876], [-6.3, 5.415, -6.872], [-2.512, 2.588, -6.882], [-5.008, 6.15, -6.876], [-3.775, 7.988, -5.702], [-5.034, 7.139, -5.708], [-6.298, 8.024, -5.696], [-2.508, 7.114, -5.7], [-7.555, 7.168, -5.681], [-8.813, 8.029, -5.669], [-3.764, 4.401, -5.672], [-2.508, 3.541, -5.665], [0.005, 3.566, -5.647], [0.001, 0.035, -5.648], [-1.253, 4.415, -5.649], [1.26, 4.446, -5.65], [-6.292, 5.346, -4.418], [-6.289, 8.914, -4.412], [-5.032, 6.228, -4.418], [-7.549, 6.24, -4.418], [-3.776, 5.334, -4.418], [-2.518, 6.225, -4.418], [1.263, 1.789, -4.402], [-1.266, 5.332, -4.405], [-7.549, 9.796, -4.401], [-1.261, 1.784, -4.393], [-2.522, 2.658, -4.398], [0.004, 2.666, -4.394], [-7.553, 7.121, -3.147], [-6.294, 8.011, -3.147], [-2.518, 7.121, -3.147], [-3.777, 4.451, -3.147], [-5.036, 7.121, -3.147], [-3.777, 8.011, -3.147], [-2.518, 3.561, -3.147], [-1.259, 4.451, -3.147], [-7.553, 10.682, -3.147], [-8.812, 8.011, -3.147], [0.0, 3.561, -3.147], [-1.259, 0.89, -3.147], [-6.294, 8.902, -1.888], [-7.553, 6.231, -1.888], [-3.777, 5.341, -1.888], [-2.518, 6.231, -1.888], [-6.294, 5.341, -1.888], [-5.036, 6.231, -1.888], [-1.259, 5.341, -1.888], [-2.518, 2.67, -1.888], [-8.812, 8.902, -1.888], [-7.553, 9.792, -1.888], [-1.259, 1.78, -1.888], [0.0, 2.67, -1.888], [-7.553, 7.121, -0.629], [-6.294, 8.011, -0.629], [-2.518, 7.121, -0.629], [-3.777, 4.451, -0.629], [-5.036, 7.121, -0.629], [-3.777, 8.011, -0.629], [-2.518, 3.561, -0.629], [-1.259, 4.451, -0.629], [-7.553, 10.682, -0.629], [-8.812, 8.011, -0.629], [0.0, 3.561, -0.629], [1.259, 4.451, -0.629], [-6.294, 8.902, 0.629], [-7.553, 6.231, 0.629], [-3.777, 5.341, 0.629], [-2.518, 6.231, 0.629], [-6.294, 5.341, 0.629], [-5.036, 6.231, 0.629], [-1.259, 5.341, 0.629], [-2.518, 2.67, 0.629], [-8.812, 8.902, 0.629], [-7.553, 9.792, 0.629], [-1.259, 1.78, 0.629], [0.0, 2.67, 0.629], [-7.553, 7.121, 1.888], [-6.294, 8.011, 1.888], [-2.518, 7.121, 1.888], [-3.777, 4.451, 1.888], [-5.036, 7.121, 1.888], [-3.777, 8.011, 1.888], [-2.518, 3.561, 1.888], [-1.259, 4.451, 1.888], [-7.553, 10.682, 1.888], [-8.812, 8.011, 1.888], [0.0, 3.561, 1.888], [1.259, 4.451, 1.888], [-6.294, 8.902, 3.147], [-7.553, 6.231, 3.147], [-3.777, 5.341, 3.147], [-2.518, 6.231, 3.147], [-6.294, 5.341, 3.147], [-5.036, 6.231, 3.147], [-1.259, 5.341, 3.147], [-2.518, 2.67, 3.147], [-8.812, 8.902, 3.147], [-7.553, 9.792, 3.147], [-1.259, 1.78, 3.147], [0.0, 2.67, 3.147], [-6.297, 8.003, 4.402], [-5.038, 7.125, 4.393], [-6.292, 4.449, 4.396], [-5.034, 3.573, 4.397], [-3.773, 4.458, 4.403], [-7.555, 7.116, 4.406], [-8.818, 7.998, 4.415], [-0.001, 3.565, 4.418], [-10.078, 7.113, 4.416], [-2.515, 3.57, 4.413], [-1.258, 4.458, 4.42], [1.258, 4.45, 4.422], [-3.777, 5.378, 5.651], [-6.293, 5.345, 5.653], [-7.551, 6.196, 5.651], [-5.038, 6.228, 5.651], [-6.29, 8.889, 5.668], [-1.263, 5.39, 5.676], [-2.522, 6.25, 5.664], [-7.551, 9.746, 5.679], [-8.809, 8.892, 5.696], [0.0, 2.652, 5.703], [-2.518, 2.68, 5.698], [-1.254, 1.799, 5.707], [1.277, 4.372, 6.873], [-0.018, 3.641, 6.873], [-3.796, 7.98, 6.88], [-5.019, 7.148, 6.882], [-6.295, 7.934, 6.882], [-5.034, 3.641, 6.882], [-1.27, 4.447, 6.881], [0.014, 0.009, 6.88], [-2.539, 3.657, 6.889], [-8.786, 7.919, 6.886], [-7.531, 7.105, 6.879], [-3.797, 4.467, 6.886], [-1.414, 6.136, 8.357], [-7.422, 8.978, 8.358], [-7.139, 5.655, 8.366], [-4.224, 5.898, 8.37], [-1.049, 3.342, 8.613], [-0.243, 1.048, 8.636], [-5.54, 4.177, 10.033], [-5.812, 7.361, 10.038], [-2.734, 4.66, 10.18], [-8.62, 6.868, 10.19], [-2.31, 1.756, 10.22], [1.011, 2.65, 10.222], [-4.324, 5.998, 11.725], [-7.022, 5.534, 11.727], [-0.336, 0.889, 11.758], [-0.96, 3.514, 11.76], [-7.344, 8.619, 11.765], [-4.02, 2.909, 11.764], [-8.682, 6.844, 13.383], [-5.822, 7.328, 13.419], [-2.22, 1.8, 13.396], [0.924, 2.602, 13.394], [-5.529, 4.204, 13.423], [-2.677, 4.682, 13.388], [-7.424, 8.637, 15.014], [-7.101, 5.559, 15.016], [-0.933, 3.553, 15.02], [-0.358, 0.843, 15.017], [-4.254, 5.976, 15.019], [-3.937, 2.888, 15.022], [-8.682, 6.841, 16.649], [-5.827, 7.33, 16.613], [-2.216, 1.796, 16.641], [0.929, 2.597, 16.641], [-5.534, 4.207, 16.615], [-2.678, 4.682, 16.651]]}}], "notes_on_the_results": {"notes": ["the search could add or remove atoms at the chemical potentials given, as if from a reservoir, and the interface energy includes what that gained; had the two crystals been their only source, with pure elements left over, the same cells would give 4.77 J/m², or less if those elements reacted in turn"]}, "run_times": ["structure search with the learned potential PET-MAD, 3 runs (106 to 198 atoms): 571 to 1,184 s each on 16 vCPUs (Intel Xeon).", "r²SCAN relaxation in our DFT code, 3 runs (106 to 198 atoms): 125 to 664 s each on 16 vCPUs (Intel Xeon).", "r²SCAN single point in our DFT code (106 atoms): 378 s on 16 vCPUs (Intel Xeon).", "r²SCAN single point in our DFT code, 2 runs (198 atoms): 134 to 191 s each on 16 vCPUs (Intel Xeon)."]}